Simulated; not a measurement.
{"formula": "Sr3Co2RhO9", "space_group": "C2", "property": "magnetic ordering temperature, exchange couplings and magnons", "method": {"name": "r²SCAN linear response, with a classical Monte Carlo", "program": "The DFT code and UppASD 6.0.2", "known_error": "On insulators it came within a fifth of the measured ordering temperature for 10 of 16 in our first test, but within a quarter for only 3 of 11 in a second, where it gave 0.5 to 5 times the measured one."}, "notes": ["These values belong to the calculated collinear order, which may well not be the real one, and another order would have others.", "The spins are turned slightly, with all the electrons free to relax, and the energy is mapped on E = −Σ J e·e over pairs of unit vectors, so a positive J favours parallel spins.", "The response is on a k-mesh of 243 points, with 312 empty bands and a smearing of 0.1 eV.", "The response leaves out the U with which the crystal was relaxed.", "The Curie–Weiss temperature is much rougher than an ordering temperature, and can have the wrong sign where couplings compete.", "An element's sites are numbered as they come in the structure.", "The remaining notes are on the crystal's structure and ground state.", "r²SCAN+U can choose the wrong magnetic order, or give one to a crystal that really has none.", "With a U, an order of the d orbitals can distort a crystal far more than it really does."], "caution": "The crystal's structure or ground state is in some doubt; see the notes after the results.", "structure": {"cell": {"a": 9.639, "b": 5.5, "c": 6.763, "beta": 90.83}, "sites": [["Sr", "2a", 0, 0, 0], ["Sr", "4c", 0.1657, 0.5013, 0.3299], ["Co", "4c", 0.1666, 0.5015, 0.8488], ["Rh", "2b", 0, 0.0045, 0.5], ["O", "2a", 0, 0.4865, 0], ["O", "4c", 0.0842, 0.7616, 0.6641], ["O", "4c", 0.088, 0.2583, 0.6585], ["O", "4c", 0.1587, 0.0027, 0.3333], ["O", "4c", 0.247, 0.2317, 0.0016]], "relaxed_in": "r²SCAN+U (U = 2.3 eV on Co)", "starting_structure": "a calculated one from the Alexandria database"}, "values": {"neel_temperature_K": null}, "ground_state": {"method": "r²SCAN+U", "program": "dft", "energy_above_hull_meV_per_atom": 20, "magnetic_order": "antiferromagnetic", "kind_of_order_is_decided_in_this_method": false}, "notes_on_the_results": {"notes": ["Since this calculation closes the gap, none of the figures below is given as a value.", "In this calculation it is a metal, although the ground state has a gap, so what follows are a metal's couplings and may be far from the insulator's. Its spins are Co 5.31 μB, with what they induce around them. The moments on Rh (1.16 μB), O5 (0.17 μB), O3 (0.25 μB), O2 (0.24 μB) and O4 (0.25 μB) count as induced, and not as spins.", "The chief couplings in meV, each with the first atom's number of such neighbours and how their spins lie: Co–Co −31.5 (2 at 3.77 Å, opposed), −27.9 (1 at 3.83 Å, opposed), +9.8 (2 at 5.50 Å, parallel), +9.0 (2 at 5.55 Å, parallel), +5.9 (2 at 5.55 Å, parallel), +10.7 (1 at 5.67 Å, parallel), +10.6 (2 at 5.71 Å, parallel).", "All of one atom's couplings add up to: Co +163 meV. In such a sum each counts as positive where it favours this order. The model fades them out between 7 and 14 Å, and each sum is of the faded ones, though the chief couplings are given whole. In the model, parallel spins lie 86 meV per spin above this order, with the structure held.", "In the model this order is stable against every small turn, so no spiral, canting or other order lies lower.", "In a classical Monte Carlo (UppASD) it orders at 455 K, against 630 K in mean field. The Curie–Weiss temperature is −32 K.", "Magnons, by UppASD's linear spin-wave theory without anisotropy: their band is 74 meV wide, and long waves travel at 19 km/s in the fastest direction and 13 in the slowest. The higher magnons would be broadened by the electrons' spin flips.", "The remaining notes are on the crystal's structure and ground state.", "The crystal's relaxation began in space group P-3m1 with 15 atoms in the primitive cell, and didn't keep that symmetry.", "The crystal has moments on Rh, which has no U, and in our tests on such compounds so narrow a gap in r²SCAN+U was typically a seventh of HSE06's.", "The ground state leaves out spin–orbit coupling, which is strong on Rh, and can change or remove the moments, and with them the order and any gap."]}, "run_times": {"this_property": ["r²SCAN single point (30 atoms, 50 k-points, spin-polarised, light settings): 42 s on 16 vCPUs (AMD EPYC).", "r²SCAN single point with exchange couplings (30 atoms, 243 k-points, spin-polarised): 1.9 h on 32 vCPUs (Intel Xeon).", "UppASD, classical Heisenberg Monte Carlo temperature scan with the model's ground state and spin waves (4 spins and 240 couplings per cell, supercells of some thousands of spins): 32 s on 16 vCPUs (AMD EPYC).", "Together these used 62 vCPU-hours."]}}